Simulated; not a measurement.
{"property": "adsorption energy", "adsorbate": "CF3", "adsorbate_name": "trifluoromethyl radical", "adsorbate_formula": "CF3", "surface": "α-cristobalite SiO₂(101) with 4.9 single silanols per nm²", "series": ["Adsorption of CFx on α-cristobalite SiO₂(101) with 4.9 single silanols per nm², changing the number of F", "Adsorption of CF3 on hydroxylated crystalline oxides, changing the oxide", "Adsorption of CF3 on hydroxylated SiO₂, changing its form and face", "Adsorption of CF3 on the metals, nitrides and oxides that meet in selective deposition, changing the surface"], "definition": "The energy of the slab with one adsorbate, less those of the relaxed clean slab and the free adsorbate, so that a negative one means binding. It has no zero-point, thermal or spin–orbit term.", "method": "Plane-wave PAW DFT, with a dipole correction and Gaussian smearing of 0.01 eV, extrapolated to none. r²SCAN+rVV10 relaxed the slabs at a cutoff of 570 eV with the Γ point. rev-vdW-DF2, RPBE-D3, HSE06-D3 and ωB97M-V are self-consistent single points on those structures, at 510 eV (570 for ωB97M-V). D3 is the dftd3 library's, with zero damping for RPBE and Becke–Johnson damping for HSE06. The free adsorbate is in a box, at Γ. The DFT code's cutoffs are the middle of a smooth edge, and its single points have its search for lower electronic states. Its runs with the adsorbate are spin-polarised, with the total moment held.", "slab": "The slab was cut from the bulk crystal, with two sheets of tetrahedra. Its lowest layers are held at the bulk's places, and their cut bonds are capped with H. Its top was annealed with the learned potential PET-MAD-S 1.6, and r²SCAN+rVV10 then chose among several forms. Its cell has 64 O, 32 Si and 16 H, and one adsorbate on one side, which is 0.61 per nm².", "search": "The learned potential PET-MAD with D3 and another learned potential proposed poses from 208 starts and 48 further moves. DFT took a few steps in 11 trials, and went on to relax 6. The search was for the whole molecule, and didn't look for its reactions, whose products may lie much lower. Starts were put in contact, so a barrier may lie between the gas and a structure here.", "known_errors": "Against 14 measured energies of small molecules on hydroxylated silica, r²SCAN+rVV10 failed our check. It missed them by 0.51 eV on average (95% of their mean), mostly binding too strongly, and changes between like cases by 0.30 eV (326%). The other methods' errors in the energies were 83% in rev-vdW-DF2, 78% in RPBE-D3, 101% in HSE06-D3 and 93% in ωB97M-V. All but one of those cases set a powder against the best site of a small patch of glass, which has deep hollows and strained Si. They leave out additions across a Si–O bond, by a rule made after the first results. On quartz, the one crystal, r²SCAN+rVV10's error was 5%. None of those adsorbates had F. In 76 adsorptions of molecules on silicon and, less often, its oxide and nitride, mostly weak ones, the mean differences from our values corrected to CCSD(T) were 8% (0.05 eV) for r²SCAN+rVV10, 10% for rev-vdW-DF2, 12% for ωB97M-V, 15% for RPBE-D3 and 17% for HSE06-D3. In 70 random cases, two searches that were at least as thorough as this one differed by over 0.05 eV in five (by up to 1.2 eV, or about 50%), and in a sixth only one of them found a minimum with the molecule whole. So a lower structure is missed in a few per cent or more. In 25 cases, 1.3 to 2 times the area moved the energy by 0.02 eV on average (1%), and 0.19 at most. In 27 cases on nine crystalline faces, a slab half as thick again moved it by 0.01 eV on average (1%) and 0.08 at most, but on rutile TiO₂(110) the thickness moved it by up to 0.3 eV (12%).", "adsorption_energy_eV": {"r²SCAN+rVV10": -0.28, "rev-vdW-DF2": -0.19, "RPBE-D3": -0.13, "HSE06-D3": -0.2, "ωB97M-V": -0.25}, "agreement": "The 5 functionals agree on the sign. They span 0.15 eV, or 54% of r²SCAN+rVV10's value.", "lower_product_from_another_start": {"about": "So in r²SCAN+rVV10 the whole adsorbate is at best metastable. The barrier to this wasn't calculated and may be high, and other products may lie lower.", "binding": "It is split into CHF2O (with OH from the slab, with no bond to the surface) and F (bonded to the surface's Si). Within the adsorbate 1 C–F bond opened. Within the slab 1 Si–O bond opened.", "energy_from_the_same_zero_eV": {"r²SCAN+rVV10": -1.11, "rev-vdW-DF2": -1.08, "RPBE-D3": -0.98, "HSE06-D3": -1.09, "ωB97M-V": -1.08}}, "in_r²SCAN+rVV10": {"geometry": {"about": "A bond here is a distance within 0.4 Å of the sum of two covalent radii, or 0.3 Å with H.", "binding": "No atom of it is within bonding distance of the surface, and it has no ordinary hydrogen bond.", "pair_that_comes_nearest_to_a_bond_ang": {"adsorbate C to surface Si": 3.52}, "height_of_its_lowest_C_over_the_outermost_O_ang": 0.89, "its_most_changed_bonds_free_and_adsorbed_ang": {"C–F": [[1.32, 1.328], [1.32, 1.317], [1.32, 1.318]]}, "largest_move_in_the_slab_but_for_H_ang": {"O": 0.08}, "shortest_distance_to_its_periodic_images_ang": 10.83}, "parts_of_the_energy_eV": {"straining_the_slab": 0.01, "straining_the_adsorbate": 0.0, "joining_the_two_in_those_shapes": -0.29}, "rVV10's_term_within_the_whole_eV": -0.16, "bader_charges_e": {"net_on_the_adsorbate's_atoms": -0.01}, "dipole_of_the_free_adsorbate_debye": 0.27, "shift_of_the_vacuum_level_on_adsorption_eV": -0.01, "moments_muB": {"free_adsorbate": 1.0, "clean_slab": 0.0, "slab_with_the_adsorbate": 1.0, "of_which_on_the_adsorbate_by_hirshfeld": 0.96}, "vibrations": {"about": "Harmonic and unscaled. The slab is fixed. Modes against the surface are rough, and those under 100 cm⁻¹ aren't listed.", "free_per_cm": [1230, 1227, 1079, 700, 505, 505], "adsorbed_per_cm": [1230, 1200, 1069, 697, 506, 504], "change_of_zero_point_energy_on_adsorption_eV": 0.01}, "other_relaxed_structures": [{"binding": "No atom of it is within bonding distance of the surface. It accepts 1 hydrogen bond.", "energy_from_the_same_zero_eV": -0.26}], "structure": {"about": "In Å, from the slab's nearest atom, with z along the outward normal.", "cell_ang": [[12.857, 0.0, 0.0], [-2.052, 12.692, 0.0], [0.0, 0.0, 25.0]], "adsorbate": ["C 3.44 1.39 0.54", "F 4.49 1.10 1.28", "F 2.86 2.51 0.93", "F 2.57 0.38 0.56"], "nearest_atoms_of_the_slab": ["H 0.00 0.00 0.00", "O 2.18 -0.95 -2.12", "O 3.16 -2.56 -0.36", "O 3.58 2.55 -2.37", "O 5.36 3.59 -0.67", "O 1.06 2.38 -1.68", "O -0.57 0.70 -0.33", "Si 3.50 -1.81 -1.77", "O 4.77 -0.80 -1.67", "H 6.26 3.54 -0.33", "Si 5.13 2.92 -2.14", "Si 2.11 3.16 -2.63", "H 0.86 -2.81 -0.32", "Si -0.22 1.39 -1.76", "O 5.95 1.54 -2.26"]}}, "orbital_levels_from_the_vacuum_eV": {"about": "A thin slab's edges differ from a thick crystal's, and may be those of either face. An empty level within 1.2 eV of the vacuum is left out.", "r²SCAN+rVV10": {"clean_slab_over_the_whole_zone": {"highest_filled": -8.31, "lowest_empty": -1.59}, "free_adsorbate": {"highest_filled": -6.77, "lowest_empty": -2.92}, "with_the_adsorbate_on_the_mesh": {"highest_filled": -6.7, "lowest_empty": -2.93, "shares_of_those_on_the_adsorbate": [0.95, 0.9]}}, "HSE06": {"clean_slab_over_the_whole_zone": {"highest_filled": -9.17, "lowest_empty": -1.4}, "free_adsorbate": {"highest_filled": -7.68, "lowest_empty": -2.9}, "with_the_adsorbate_on_the_mesh": {"highest_filled": -7.57, "lowest_empty": -2.78, "shares_of_those_on_the_adsorbate": [0.95, 0.91]}}}, "runs_below": "They are those on the slab with its adsorbate, and any that ran out of memory. The references' had like inputs, and are left out with their warnings. The first steps were stopped after six on purpose, which the DFT code can call a failure.", "run_times": ["relaxations with a learned potential, and not DFT (116 atoms): 23 s on one shared H100.", "search for poses with the learned potential PET-MAD-S 1.6.0 and D3 (116 atoms): 1,637 s on 16 vCPUs (AMD EPYC).", "r²SCAN+rVV10 first steps from several poses in the DFT code, 3 runs (116 atoms): 253 to 486 s each on 8 vCPUs (AMD EPYC).", "r²SCAN+rVV10 relaxation, 6 runs (116 atoms): 55 to 426 s each on 8 vCPUs (AMD EPYC, Intel Xeon).", "r²SCAN+rVV10 forces at displaced structures, for vibrations, in the DFT code (116 atoms): 975 s on 8 vCPUs (AMD EPYC).", "r²SCAN+rVV10 single point, 3 runs (116 atoms): 119 to 351 s each on 8 vCPUs (AMD EPYC, Intel Xeon).", "rev-vdW-DF2 and RPBE single points, 2 runs (116 atoms): 135 s each on 8 vCPUs (AMD EPYC).", "HSE06 single point (116 atoms): 559 s on 8 vCPUs (AMD EPYC).", "run in the DFT code that needed more memory: 222 s on 8 vCPUs (AMD EPYC).", "ωB97M-V single point (116 atoms): 1,491 s on 16 vCPUs (Intel Xeon).", "HSE06 single point (116 atoms): 29 s on one H200.", "ωB97M-V single point (116 atoms): 44 s on one H200."]}